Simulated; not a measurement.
{"formula": "Dy2NiMnO6", "space_group": "P2_1/c", "property": "dielectric response", "method": {"name": "r²SCAN+U (U = 2.4 eV on Ni and 1.7 eV on Mn) finite displacements for the vibrations and the Born charges, by forces and Berry phases, and HSE06 perturbation theory for the electronic permittivity, at 0 K, in its magnetic order", "program": "our DFT code", "known_error": "In our tests of this method on magnetic insulators in which HSE06 gave a value, most of them with a U, the electronic permittivity was typically 5% from the measured one (12 crystals, whose mean errors reached 10%), and the static one typically 7% (15, many measured at room temperature, whose mean errors reached 21%), but no tested crystal had 4f in the core."}, "notes": ["The indices and the reflectance, at normal incidence, hold well below the gap and above the vibrations, and the polarisability is by Clausius and Mossotti's relation. A single permittivity is a mean over directions, and the single index and the reflectance follow from the mean electronic permittivity. The principal indices are listed lowest first, and the birefringence is their spread.", "Tensors have x along a and y in the plane of a and b, and a Born tensor is that of the atom at its site's listed position, with a row for each direction of the field. An element's sites are numbered in the structure's order.", "The listed frequencies are harmonic, at Γ and transverse, with each degenerate set given once. Stability away from Γ wasn't calculated.", "The remaining notes are on the crystal's structure and ground state.", "Dy is calculated as trivalent, with its 4f electrons held in the core, so their moment and levels are left out. Its PAW file is pslibrary's, regenerated with an added f projector that was set by agreement with VASP.", "In our tests on oxides, the gap in r²SCAN with a U missed measured ones by 0.5 eV on average, and was about as often too wide as too narrow.", "r²SCAN+U can choose the wrong magnetic order, or give one to a crystal that really has none."], "caution": "Some of these results are doubtful; see the notes after them.", "values": {"static_permittivity": 16.3, "electronic_permittivity": 5.33, "ionic_permittivity": 11.0, "refractive_index": 2.31, "principal_refractive_indices": [2.28, 2.31, 2.335], "birefringence": 0.055, "reflectance_below_the_gap": 0.156, "electronic_polarisability_Å3_per_formula_unit": 15.2, "static_permittivity_tensor": [[17.3, 0, -0.1], [0, 15.4, 0], [-0.1, 0, 16.3]], "electronic_permittivity_tensor": [[5.31, 0, 0.05], [0, 5.45, 0], [0.05, 0, 5.22]], "born_charges_e": [{"site": "Dy", "mean": 3.93, "tensor": [[4.06, 0.23, 0.21], [0.24, 4.01, 0.1], [-0.13, 0.38, 3.72]]}, {"site": "Ni", "mean": 2.32, "tensor": [[2.21, 0.16, -0.13], [-0.08, 2.45, 0.04], [0.18, 0.08, 2.3]]}, {"site": "Mn", "mean": 3.99, "tensor": [[3.92, 0.41, 0.44], [-0.1, 4.05, -0.12], [-0.31, -0.15, 3.99]]}, {"site": "O1", "mean": -2.35, "tensor": [[-2.76, 0.44, -0.19], [0.63, -2.34, 0.19], [-0.13, -0.03, -1.93]]}, {"site": "O2", "mean": -2.38, "tensor": [[-2.15, -0.7, -0.47], [-0.46, -3.11, -0.56], [-0.24, -0.34, -1.88]]}, {"site": "O3", "mean": -2.36, "tensor": [[-2.21, 0.28, 0.3], [0.36, -1.81, 0.2], [0.57, 0.27, -3.04]]}], "infrared_active_frequencies_cm-1": [88, 118, 133, 176, 177, 179, 185, 198, 219, 267, 273, 276, 288, 295, 301, 324, 355, 372, 388, 411, 416, 433, 449, 464, 489, 512, 529, 533, 547, 560, 569, 579, 600], "permittivity_that_each_adds": [0.01, 0.06, 0.0, 1.81, 0.0, 1.42, 0.1, 0.37, 0.15, 0.03, 1.07, 0.54, 0.29, 0.46, 0.62, 0.02, 0.01, 0.0, 0.05, 0.3, 0.15, 0.46, 0.79, 0.81, 0.35, 0.11, 0.04, 0.0, 0.27, 0.01, 0.26, 0.38, 0.01], "other_optical_frequencies_cm-1": [107, 111, 133, 140, 151, 166, 262, 275, 311, 317, 348, 352, 420, 421, 471, 491, 495, 510, 520, 527, 553, 609, 641, 650], "highest_polar_longitudinal_frequency_cm-1": 697}, "structure": {"cell": {"a": 5.211, "b": 5.541, "c": 9.083, "beta": 124.54}, "sites": [["Dy", "4e", 0.2296, 0.0717, 0.749], ["Ni", "2a", 0, 0, 0], ["Mn", "2d", 0.5, 0, 0.5], ["O", "4e", 0.1512, 0.1872, 0.4487], ["O", "4e", 0.2614, 0.7082, 0.444], ["O", "4e", 0.364, 0.0342, 0.2581]], "relaxed_in": "r²SCAN+U (U = 2.4 eV on Ni and 1.7 eV on Mn)", "starting_structure": "a calculated one from the Open Quantum Materials Database"}, "ground_state": {"method": "r²SCAN+U", "program": "our DFT code", "energy_above_hull_meV_per_atom": 0, "magnetic_order_without_4f_moments": "ferromagnetic"}, "notes_on_the_results": {"notes": ["Perturbation theory here doesn't take r²SCAN with spin, so the electronic permittivity is HSE06's, on the same structure. The field's k-mesh was a little too coarse. So HSE06's response is corrected by half of the change that PBEsol+U shows from that mesh to a converged one, since HSE06's electronic permittivity changed by about that share in our tests. Uncorrected, the mean electronic permittivity is 5.28.", "Of the 11.0 that the ions add to the mean permittivity, 1.81 comes from the vibration at 176 cm⁻¹ (kinetic energy 37% Dy, 30% O, 19% Ni and 14% Mn), 1.42 from that at 179 cm⁻¹ (36% Dy, 32% Ni, 22% O and 11% Mn) and 1.07 from that at 273 cm⁻¹ (56% Ni, 32% O and 11% Mn). The polar vibrations' mean frequency, weighted by what each adds and taken over inverse squares, is 250 cm⁻¹.", "The lowest optical vibration's kinetic energy is 86% Dy, and the highest one's 100% O.", "The structure's symmetry forbids piezoelectricity.", "For comparison, the crystal was relaxed again and calculated wholly in PBEsol, with a U of 3.9 eV on Mn and 6.2 eV on Ni. Its volume there is 0.6% smaller. Its gap on the k-mesh is then 1.93 eV. That gives a mean electronic permittivity of 6.28 and a static one of 17.2, with the lowest vibration at 85 cm⁻¹. That relaxation, and any run in PBEsol with phonons or Berry phases, count in this record's times, but not in its values."]}, "run_times": {"this_property": ["Our DFT code, r²SCAN+U finite-difference Γ-point phonons with their ground state (20 atoms, 72 k-points, spin-polarised): 14 min on 16 vCPUs (AMD EPYC).", "Our DFT code, r²SCAN+U single point with Berry-phase polarisation, 31 runs (20 atoms, 144 k-points, spin-polarised): 20 to 51 s each on 16 vCPUs (AMD EPYC), summing to 19 min.", "Our DFT code, HSE06 single point (20 atoms, 24 k-points, spin-polarised): 3.0 min on 16 vCPUs (Intel Xeon).", "Our DFT code, HSE06 DFPT permittivity and Born charges with their ground state (20 atoms, 24 k-points, spin-polarised): 23 min on 32 vCPUs (AMD EPYC).", "Our DFT code, PBEsol+U single point (20 atoms, 48 k-points, spin-polarised): 25 s on 4 vCPUs (AMD EPYC).", "Our DFT code, PBEsol+U single point, 2 runs (20 atoms, 200 k-points, spin-polarised): 25 to 28 s each on 16 vCPUs (AMD EPYC).", "Our DFT code, PBEsol+U single point with band energies, 8 runs (20 atoms, 200 k-points, spin-polarised): from 27 s (bands at 6 k-points) to 53 s (bands at 115 k-points) on 16 vCPUs (AMD EPYC), summing to 4.7 min.", "Our DFT code, PBEsol+U DFPT permittivity and Born charges with their ground state, 2 runs (20 atoms, spin-polarised): 86 s (24 k-points) and 5.9 min (72 k-points, 384-point k-mesh for the field's response in a reduced basis) on 16 vCPUs (AMD EPYC).", "Our DFT code, PBEsol+U relaxation (20 atoms, 48 k-points, spin-polarised, 6 steps): 51 s on 16 vCPUs (AMD EPYC).", "Our DFT code, PBEsol+U DFPT Γ-point phonons, permittivity and Born charges with their ground state (20 atoms, 72 k-points, 384-point k-mesh for the field's response in a reduced basis, spin-polarised): 33 min on 16 vCPUs (AMD EPYC).", "Together these used 34 vCPU-hours."]}}